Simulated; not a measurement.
{"formula": "KNaS2", "space_group": "P-62m", "property": "refractive index and optical absorption", "method": {"name": "r²SCAN+rVV10 by independent particles, moved to HSE06's gap, without excitons, local fields, phonons or spin–orbit coupling", "program": "dft", "known_error": "In our tests on 54 crystals with direct gaps over 1.2 eV, it missed the refractive index measured below the gap by 3% on average, while Abbe numbers were about a quarter too high, and absorption near the edge was often only half the measured."}, "notes": ["Local fields, which are strong in a molecule or a molecular ion, would lower the index most along its bonds, and can halve the birefringence.", "The onsets share the error of HSE06's gap. In our tests on 150 semiconductors to which it gave 1 to 4 eV, HSE06 missed the measured gap by 0.3 eV on average, and was up to about 1 eV too narrow in ionic ones.", "The remaining notes are on the crystal's structure and ground state.", "The gap in r²SCAN+rVV10 is typically 20 to 30% too narrow, by our tests."], "structure": {"cell": {"a": 7.945, "c": 5.728}, "sites": [["K", "3f", 0.3632, 0, 0], ["Na", "3g", 0.6886, 0, 0.5], ["S", "2e", 0, 0, 0.188], ["S", "4h", "1/3", "2/3", 0.3149]], "relaxed_in": "r²SCAN+rVV10", "starting_structure": "a calculated one from the Open Quantum Materials Database"}, "values": {"refractive_index_at_long_wavelengths": 1.83, "electronic_permittivity": 3.34, "refractive_index_at_589_nm": 1.88, "refractive_index_at_589_nm_by_polarisation": {"across c": 1.76, "along c": 2.09}, "birefringence_at_long_wavelengths": 0.296, "birefringence_at_589_nm": 0.329, "abbe_number": null, "onset_of_direct_absorption_at_1_per_μm_eV": 4.31, "onset_above_band_gap_eV": 2.06, "onset_of_direct_absorption_at_10_per_μm_eV": 5.19, "direct_absorption_at_589_nm_per_μm": 0, "efficiency_of_an_ideal_solar_cell_0.5_μm_thick_by_direct_absorption_percent": 1.7}, "ground_state": {"method": "r²SCAN+rVV10", "program": "dft", "energy_above_hull_meV_per_atom": 46, "magnetic_order": "none"}, "notes_on_the_results": {"notes": ["Every transition is moved up by 0.85 eV, which makes the least direct gap 2.67 eV, as in HSE06. The band gap in HSE06 is 2.25 eV, and without phonons nothing is absorbed between the two.", "The transition across r²SCAN+rVV10's least direct gap, at H, is forbidden or nearly so: its Kane energy 2|p|²/m is under 0.01 eV. No transition at that point up to 3.0 eV higher has a mean Kane energy of 1 eV.", "Direct absorption that is under 1 per μm, but can still matter in a thick piece, begins at the least direct gap of 2.67 eV.", "Some polarisation reaches 1 per μm at 3.23 eV, and each has done so by 3.98 eV. But they don't all reach it at once until 4.38 eV. By axis, it is first reached at 3.23 eV across c and 3.97 eV along c.", "Up to 10 eV, the mean ε₂, smoothed by 0.1 eV, has peaks of 5.8 at 6.5 eV, 5.0 at 7.9 eV and 5.3 at 8.7 eV.", "The mean index rises by 0.0387 from 656 to 486 nm, for an Abbe number of 22.7, which doesn't count, since the crystal absorbs at or near those wavelengths.", "Sunlight (AM1.5G) offers 9.7 mA/cm² above the band gap of 2.25 eV, of which a film 500 nm thick on a mirror, with no reflection at its front, absorbs 1.0 by direct transitions. With only the radiative loss of a perfect absorber with that gap, a film's efficiency would be 1.7%. With so indirect a gap a real film also absorbs with a phonon's help, as silicon does, and could be far more efficient."]}, "run_times": {"this_property": ["HSE06 single point with band energies (12 atoms, 80 k-points, bands at 4 k-points): 20 s on 16 vCPUs (AMD EPYC 9R45).", "r²SCAN+rVV10 single point with independent-particle optics (12 atoms, 80 k-points, 102 bands, k·p interpolation between the k-points): 63 s on 4 vCPUs (Intel Xeon).", "r²SCAN+rVV10 single point with independent-particle optics (12 atoms, 80 k-points, 1 k-point for the optics, 22 empty bands): 36 s on 4 vCPUs (Intel Xeon).", "Together these used 12 vCPU-minutes."]}}